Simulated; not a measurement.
{"formula": "Mg3BeAl8O16", "space_group": "P6_3mc", "property": "relaxed structure and formation energy", "method": {"name": "r²SCAN", "program": "dft", "known_error": "On oxides and halides in our tests, it missed measured formation enthalpies by 0.07 eV per atom and volumes by 1% on average. Its competing phases and elements may have used any of our builds. Put on one zero, their energies agreed within 0.13 meV per atom in nine of ten, but about one magnetic run in fifty ended in another state."}, "notes": ["A learned potential took the relaxation's first steps, and DFT finished it. No distortion of lower symmetry was looked for, except any that an order of spins or orbitals brings, so the crystal may be unstable against one.", "The hull is built from a list of measured and predicted phases of these elements, in the same method. Most of those were relaxed by a learned potential and then loosely by DFT, which in a few left the potential's cell as it was.", "A label such as Mg1 counts that element's sites, in the structure's order.", "The formation energy is relative to hcp Mg, hcp Be, fcc Al and O₂ molecules.", "The gap in r²SCAN is typically 20 to 30% too narrow, by our tests."], "caution": "Some of these results are doubtful; see the notes after them.", "structure": {"cell": {"a": 5.68, "c": 18.323}, "sites": [["Mg", "2a", 0, 0, 0], ["Mg", "2a", 0, 0, 0.2008], ["Mg", "2b", "1/3", "2/3", 0.2665], ["Be", "2b", "1/3", "2/3", 0.0038], ["Al", "2b", "1/3", "2/3", 0.4506], ["Al", "2b", "1/3", "2/3", 0.733], ["Al", "6c", 0.1669, 0.8331, 0.8609], ["Al", "6c", 0.4984, 0.5016, 0.1066], ["O", "2a", 0, 0, 0.3088], ["O", "2b", "1/3", "2/3", 0.1615], ["O", "2b", "1/3", "2/3", 0.5483], ["O", "2b", "1/3", "2/3", 0.9165], ["O", "6c", 0.1618, 0.8382, 0.4175], ["O", "6c", 0.1853, 0.8147, 0.0476], ["O", "6c", 0.1857, 0.8143, 0.6657], ["O", "6c", 0.4807, 0.5193, 0.8003]], "relaxed_in": "r²SCAN", "before_relaxation": {"source": "a measured one from the Crystallography Open Database", "space_group": "P6_3mc", "cell": {"a": 5.687, "c": 18.337}, "sites": [["Mg", "2a", 0, 0, 0], ["Mg", "2a", 0, 0, 0.2009], ["Mg", "2b", "1/3", "2/3", 0.2666], ["Be", "2b", "1/3", "2/3", 0.0042], ["Al", "2b", "1/3", "2/3", 0.4506], ["Al", "2b", "1/3", "2/3", 0.7325], ["Al", "6c", 0.1665, 0.8335, 0.8608], ["Al", "6c", 0.4988, 0.5012, 0.1065], ["O", "2a", 0, 0, 0.3083], ["O", "2b", "1/3", "2/3", 0.1625], ["O", "2b", "1/3", "2/3", 0.5479], ["O", "2b", "1/3", "2/3", 0.9152], ["O", "6c", 0.1622, 0.8378, 0.4175], ["O", "6c", 0.1851, 0.8149, 0.0475], ["O", "6c", 0.1853, 0.8147, 0.6659], ["O", "6c", 0.4822, 0.5178, 0.7992]]}}, "values": {"formation_energy_eV_per_atom": -3.252, "energy_above_hull_meV_per_atom": 0, "cohesive_energy_eV_per_atom": 6.22, "band_gap_eV": 6.28, "gap_is_direct": true, "least_direct_gap_eV": 6.28, "density_g_per_cm3": 3.59, "volume_Å3_per_atom": 9.14, "magnetic_order": "none", "dimensions_of_bonding": 3, "is_polar": true, "nearest_neighbours_Å": {"Be–O": 1.6, "Al–O": 1.79, "Mg–O": 1.92}, "neighbours": {"Mg1": "6 O (3 at 2.02 and 3 at 2.20 Å) [MgO₆ octahedron, angles 78 to 103°]", "Mg2 and Mg3": "4 O at 1.92 to 1.98 Å [MgO₄ tetrahedron]", "Be": "4 O (1 at 1.60 and 3 at 1.66 Å) [BeO₄ tetrahedron, angles 99 to 119°]", "Al1": "4 O at 1.79 Å [AlO₄ tetrahedron]", "Al2, Al3 and Al4": "6 O at 1.89 to 1.97 Å [AlO₆ octahedron, angles 82 to 97°]", "O1, O2, O7 and O8": "3 Al at 1.90 to 1.91 Å and 1 Mg at 1.92 to 1.98 Å", "O3": "4 Al (1 at 1.79 and 3 at 1.97 Å)", "O4": "1 Be at 1.60 Å and 3 Al at 1.93 Å", "O5": "3 Al (1 at 1.79 and 2 at 1.92 Å) and 1 Mg at 2.20 Å", "O6": "1 Be at 1.66 Å, 2 Al at 1.89 Å and 1 Mg at 2.02 Å"}, "shortest_distances_of_other_pairs_Å": {"Be–Al": 2.49, "Al–Al": 2.81, "Mg–Al": 3.03, "Mg–Be": 3.28, "Mg–Mg": 3.49}, "lowest_mixture_of_other_formulas": [{"formula": "MgAl2O4", "space_group": "Fd-3m", "share_of_atoms": 0.75, "formation_energy_eV_per_atom": -3.254, "structure_is_from": "the Materials Project"}, {"formula": "BeAl2O4", "space_group": "Pnma", "share_of_atoms": 0.25, "formation_energy_eV_per_atom": -3.232, "structure_is_from": "the Materials Project"}], "energy_above_that_mixture_meV_per_atom": -3}, "measured": ["Measured at an unlisted temperature: a = 5.687 Å and c = 18.337 Å (Neues Jahrbuch für Mineralogie, Monatshefte, page 393, 1983; COD 9009303). The relaxed volume is 0.3% smaller. In the measured cell, the relaxed fractional coordinates put every atom within 0.03 Å of its measured place.", "Measured: density 3.6 g/cm³ (taaffeite, single crystal, natural gemstone 2).", "Measured: density 3.579 g/cm³ (taaffeite, single crystal, calculated from X-ray cell).", "Measured: volume 9.17 Å³/atom (diffraction)."], "notes_on_the_results": {"notes": ["Through its 6 O, Mg1 shares edges with 3 Al, and corners with 3 Be and 9 Al. Through their 4 O, Mg2 and Mg3 each share corners with 12 Al. Through its 4 O, Be shares edges with 3 Al, and corners with 3 Mg and 3 Al. Through its 4 to 6 O, each Al shares edges with 0 to 1 Mg, 0 to 1 Be and 0 to 6 Al, and corners with 3 to 6 Mg, 0 to 1 Be and 0 to 9 Al (Al–O–Al 123 to 124°).", "Learned potentials relaxed some other structures of this formula and put them higher, and DFT didn't calculate them, so one may still be lower.", "The relaxed crystal is itself among the listed phases, one from the Materials Project, and the Materials Project or the COD lists a sample in its space group.", "No moments survive from a start with parallel spins.", "The band gap is direct, at Γ."]}, "run_times": {"relaxation_and_ground_state": ["The learned potential PET-MAD, first guess at the structure, which DFT may not use (56 atoms): 24 s on 4 vCPUs (AMD EPYC).", "r²SCAN single point, 2 runs (56 atoms): 17 s (98 k-points) and 18 s (32 k-points, spin-polarised) on 16 vCPUs (AMD EPYC).", "r²SCAN relaxation (56 atoms, 32 k-points, 5 steps): 17 s on 16 vCPUs (AMD EPYC).", "r²SCAN single point with band energies, 2 runs (56 atoms, 32 k-points): 12 s (bands at 3 k-points) and 28 s (bands at 38 k-points) on 16 vCPUs (AMD EPYC).", "Together these used 26 vCPU-minutes."]}}